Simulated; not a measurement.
{"formula": "Zn8Al", "space_group": "I4/mmm", "property": "optical response and colour of a metal", "method": {"name": "r²SCAN", "program": "dft", "known_error": "In our tests on 21 metals, its reflectance near 633 nm missed the measured one by 4 percentage points in the median, but by 19 to 28 in copper, TiN and AuAl₂, and in an earlier test by 38 in VN."}, "notes": ["The spectrum is that of independent particles, without local fields or spin–orbit coupling. The free electrons' damping isn't calculated, but taken as 0.1 eV. The transitions between bands are smeared by 0.1 eV, and their lifetimes, which would smooth peaks and dips, are left out.", "A reflectance is a flat surface's at normal incidence, and the colour is that of its mirror reflection in daylight. They and ε are means over polarisations. The film is free-standing and has that mean ε, and the sunlight is AM1.5G. The sphere is far smaller than the wavelength, and a value for a range is a mean over photon energy. The dip is the lowest clear local minimum from 390 to 750 nm, and its place is only rough.", "The lowest plasmon is taken as the first energy at which ε₁ rises through zero with an ε₂ under 2, or under 5 if that zero is sharp. The strongest peak of energy loss can lie far higher. Over 8 eV ε₁ often grazes zero, so the plasmon can be many eV wide, and another zero could have counted. Its energy hasn't been tested against measurement."], "structure": {"cell": {"a": 8.231, "c": 3.875}, "sites": [["Zn", "8h", 0.3324, 0.3324, 0], ["Zn", "8i", 0.3343, 0, 0], ["Al", "2a", 0, 0, 0]], "relaxed_in": "r²SCAN", "starting_structure": "a calculated one from the Alexandria database"}, "values": {"unscreened_plasma_energy_of_free_electrons_eV": 10.63, "least_unscreened_plasma_energy_over_polarisations_eV": 10.4, "polarisation_of_plasmon_and_onset": "none, as they are those of the mean ε", "lowest_plasmon_eV": 12.53, "interband_onset_eV": null, "reflectance_percent": {"450 nm": 74, "550 nm": 90, "633 nm": 96, "650 nm": 96}, "permittivity_at_633_nm": {"ε1": -35, "ε2": 4.4}, "dip_in_reflectance": {"wavelength_nm": 470, "reflectance_percent": 74}, "interband_ε2": {"0.5 eV": 170, "0.75 eV": 46, "1 eV": 18, "1.25 eV": 8.9, "1.5 eV": 5.2, "2 eV": 2.8, "3 eV": 14, "5 eV": 1.6}, "plasmonic_quality_−ε1/ε2_at_633_nm": 8.0, "colour_CIELAB": {"L*": 95, "a*": 3, "b*": 11, "C*": 11}, "sunlight_absorbed_by_an_opaque_piece_percent": 8, "daylight_through_a_10_nm_film_percent": 26, "width_of_hyperbolic_range_eV": 0.0, "absorption_of_a_small_sphere_in_water_um2_per_um3": {"400 to 700 nm": 7.5, "700 to 1350 nm": 0.28}, "mean_interband_ε2_from_800_to_2500_nm": 35}, "ground_state": {"method": "r²SCAN", "program": "dft", "energy_above_hull_meV_per_atom": 34, "magnetic_order": "none"}, "notes_on_the_results": {"notes": ["The free electrons' plasma energy is 10.63 eV (10.4 across c and 11.1 along c). With the transitions between bands, the lowest plasmon lies at 12.53 eV, where the mean ε₁ rises through zero and ε₂, with the free electrons' part, is 0.72.", "Up to 8 eV, the mean ε₂ of the transitions between bands has a local peak of 14 at 2.9 eV. It is already over 1 at 0.3 eV, the lowest energy that is looked at, so no onset is given. A clear window, in which it stays under 1 just above the plasmon, is looked for only where the plasmon lies under 5 eV.", "Between 0.5 and 5 eV, a small sphere of it in water absorbs with its most prominent peak at 2.84 eV, where its cross-section for each volume is 12 μm² per μm³ and ε is −16 + 15i for the polarisation that absorbs most. By 5 eV that cross-section has risen further, to 56. The sphere's plasmon needs ε₁ near −3.5 and a small ε₂."]}, "run_times": {"this_property": ["r²SCAN single point with independent-particle optics (9 atoms, 648 k-points, 94 bands, k·p interpolation between the k-points): 1.8 min on 4 vCPUs (AMD EPYC)."]}}